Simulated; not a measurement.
{"molecule": "GeF(dmamp)", "what": "The cross section and rate for the ionisation of (1-dimethylamino-2-methyl-2-propoxo)fluorogermanium by electrons, with its polarisability, in the gas", "formula": "C6H14FGeNO", "ligands": {"dmamp": "1-dimethylamino-2-methyl-2-propoxo"}, "about": "Each species is calculated as one molecule in vacuum, in its lowest form found. Molecules are chosen to fill series, and some have never been made.", "series": ["The ions of MF(dmamp), in the gas", "The ions of Ge(dmamp)X, in the gas", "The ions of GeFX, in the gas", "The ions of GeF₂₋ₙ(dmamp)ₙ, in the gas"], "method": {"structure": "The lowest form found of the neutral, a singlet, from starts that the learned potential OrbMol-v2 proposed. It was relaxed in ωB97X-D3(BJ), in PySCF.", "cross_section": "The binary-encounter-Bethe (BEB) model of Kim and Rudd (Phys. Rev. A 50, 3954), a formula with no fitted constant, on the binding and kinetic energies of Hartree–Fock orbitals from PySCF 2.15.1. Those are in def2-TZVP. The level with the largest share (95%) of the orbital that ωB97X-D3(BJ)'s ion lacks is moved to ωB97M-V's vertical ionisation energy, as is any that lies above that, and the others keep Hartree–Fock's energies, which are often too deep. The rates depend strongly on those levels, so they're rougher than the peak. It's the total over all the ions that a collision gives, but leaves out excitation followed by autoionisation. Orbitals of like energies are listed together. Atoms beyond Ne have that basis uncontracted, and SBKJC core potentials, after Huo and Kim (Chem. Phys. Lett. 319, 576). Ionisation from those cores is left out.", "on_G₀W₀'s_levels": "The same sum, on ωB97X-D3(BJ)'s orbitals in that basis, with their binding energies from PySCF's G₀W₀ (density-fitted, by analytic continuation), and with no level moved. Each estimates a band of the photoelectron spectrum, without spin–orbit coupling, though beyond about 20 eV a real band often breaks up into satellites. Levels that DFT puts deeper than 40 eV only keep DFT's energies, and are marked so. A level's make-up is Löwdin's, in the free atoms' orbitals.", "dipole_and_polarisability": "ωB97M-V without its VV10 term, in PySCF, with all electrons in x2c-TZVPPall and diffuse functions. The polarisability is the electronic part alone, from the dipole in small static fields."}, "checks_against_measurements": ["On 13 measured peak cross sections of main-group molecules (etchants, CO2 and halides of Si, Ga, Ge and Sn), BEB on Hartree–Fock's levels is off by a mean of 1.54 Å² (20.6%), and it misses the limits that were set beforehand (20% in values, 50% in their differences, and 85% of those with the right sign). Its mean signed error is -9.8%, and its largest is 3.71 Å². Its differences between related molecules are 38% off, and 10 of the 11 that are clearly not zero have the right sign. On those 13, BEB on G₀W₀'s levels is off by 22.7%, and misses the limits too. On 7 more (alcohols, oxides of nitrogen and C2H2), which are too few to judge, the two are off by 12.5% and 20.6%, or 16.1% and 19.5% with a rough value for SiMe4.", "The rates, and the cross sections away from the peak, aren't checked.", "On 240 measured photoelectron bands up to 20 eV, of 50 small closed-shell molecules with no metal (matched in order), G₀W₀ is off by a mean of 0.24 eV (1.6%) and at most 1.0 eV, which passes the limit of 3% that was set beforehand. On 58 measured first bands of closed shells, many with heavy atoms, G₀W₀ is off by a mean of 0.15 eV (1.3%) and at most 0.5 eV, which passes the limit of 3% that was set beforehand. Radicals' aren't checked.", "On 16 measured polarisabilities (of hydrides, halides, three metallocenes and OsO4), ωB97M-V is off by a mean of 0.31 Å³ (3.6%), which passes the limit of 6% that was set beforehand, as do its trends. It had no case like this one, so this counts as unchecked."], "vertical_ionisation_energy_eV": {"ωB97M-V": 8.78, "PBE0-D3(BJ)": 8.55, "r²SCAN-D4": 8.42, "B2GP-PLYP-D3(BJ)": 8.7}, "Hartree–Fock_orbitals_[binding_eV,kinetic_eV,electrons]": [[9.3, 28.4, 2, "moved to the ionisation energy"], [11.3, 53.4, 2], [11.9, 50.5, 2], [12.4, 41.3, 2], [13.5, 36.0, 2], [13.8, 44.7, 2], [13.9, 32.2, 2], [14.3, 38.5, 2], [14.7, 36.0, 2], [15.1, 30.4, 2], [15.4, 43.3, 2], [15.5, 68.8, 2], [15.6, 59.1, 2], [15.8, 37.8, 2], [16.2, 32.3, 2], [16.4, 39.5, 2], [16.9, 37.7, 2], [17.5, 49.5, 2], [18.4, 32.1, 4], [20.0, 34.1, 2], [20.7, 40.8, 2], [23.1, 38.4, 2], [25.3, 35.0, 2], [26.3, 37.2, 2], [26.9, 36.8, 2], [28.7, 40.9, 2], [34.5, 52.1, 2], [36.0, 61.1, 2], [40.4, 102.9, 2], [306.3, 436.0, 12], [425.1, 601.9, 2], [558.2, 794.4, 2], [713.1, 1013.4, 2]], "BEB_cross_section_Å²": {"10 eV": 0.239, "12 eV": 0.691, "15 eV": 2.04, "20 eV": 6.26, "30 eV": 13.4, "50 eV": 20.0, "70 eV": 21.8, "100 eV": 21.7, "200 eV": 17.7, "500 eV": 10.6, "1000 eV": 6.51}, "its_peak": {"eV": 82, "Å²": 22.0}, "BEB_rate_coefficient_for_Maxwellian_electrons_m³_per_s": {"kT = 2 eV": {"value": 4.3e-16, "with_the_methods'_highest_and_lowest_ionisation_energies": [4.3e-16, 5.1e-16]}, "kT = 3 eV": {"value": 3.4e-15, "with_the_methods'_highest_and_lowest_ionisation_energies": [3.4e-15, 3.7e-15]}, "kT = 5 eV": {"value": 2.3e-14, "with_the_methods'_highest_and_lowest_ionisation_energies": [2.3e-14, 2.4e-14]}, "kT = 10 eV": {"value": 1.3e-13, "with_the_methods'_highest_and_lowest_ionisation_energies": [1.3e-13, 1.4e-13]}}, "on_G₀W₀'s_levels": {"G₀W₀_levels_[binding_eV,kinetic_eV,electrons,make-up]": [[8.9, 34.8, 2, "31% Ge 4p, 31% Ge 4s"], [9.7, 58.6, 2, "65% O 2p, 22% C 2p"], [10.5, 55.8, 2, "46% O 2p"], [11.4, 47.0, 2, "29% C 2p"], [12.4, 38.0, 2, "52% C 2p, 28% H 1s"], [12.6, 51.8, 2, "37% C 2p, 23% F 2p"], [12.9, 45.4, 2, "40% C 2p, 26% H 1s"], [13.1, 68.3, 2, "70% F 2p"], [13.3, 53.3, 2, "43% F 2p, 28% C 2p"], [13.4, 46.8, 2, "35% C 2p, 23% F 2p"], [13.9, 37.5, 2, "49% C 2p, 28% H 1s"], [14.1, 30.0, 2, "56% C 2p, 35% H 1s"], [14.4, 34.3, 2, "54% C 2p, 27% H 1s"], [14.7, 31.9, 2, "57% C 2p, 30% H 1s"], [15.0, 40.7, 2, "41% C 2p, 22% H 1s"], [15.1, 31.9, 2, "59% C 2p, 24% H 1s"], [15.5, 31.0, 2, "61% C 2p, 23% H 1s"], [15.8, 40.0, 2, "36% C 2p, 20% F 2p"], [16.9, 32.5, 4, "48% C 2p, 20% H 1s"], [17.9, 31.9, 2, "36% C 2p, 24% N 2p"], [18.5, 41.5, 2, "23% C 2p, 20% O 2p"], [20.7, 39.3, 2, "31% H 1s, 27% C 2s"], [22.3, 35.8, 2, "47% C 2s, 32% H 1s"], [23.2, 38.2, 2, "45% C 2s, 25% H 1s"], [23.9, 38.0, 2, "46% C 2s, 29% H 1s"], [24.7, 42.6, 2, "49% C 2s"], [29.3, 57.9, 2, "27% O 2s, 26% N 2s"], [30.3, 55.8, 2, "30% O 2s, 23% C 2s"], [34.1, 102.4, 2, "88% F 2s"], [280.3, 435.5, 12, "99% C 1s", "DFT's"], [393.9, 601.4, 2, "100% N 1s", "DFT's"], [521.9, 793.8, 2, "100% O 1s", "DFT's"], [671.5, 1012.9, 2, "100% F 1s", "DFT's"]], "BEB_cross_section_Å²": {"10 eV": 0.2, "12 eV": 0.903, "15 eV": 2.95, "20 eV": 8.25, "30 eV": 16.4, "50 eV": 23.4, "70 eV": 25.2, "100 eV": 24.8, "200 eV": 20.1, "500 eV": 12.0, "1000 eV": 7.28}, "its_peak": {"eV": 78, "Å²": 25.3}, "BEB_rate_coefficient_for_Maxwellian_electrons_m³_per_s": {"kT = 2 eV": 5.4e-16, "kT = 3 eV": 4.4e-15, "kT = 5 eV": 3e-14, "kT = 10 eV": 1.6e-13}, "agreement": "Its first level, at 8.93 eV, is 2% above ωB97M-V's vertical ionisation energy. Its peak is 15% above that on Hartree–Fock's levels, and its rate at kT = 3 eV is 31% above theirs."}, "in_ωB97M-V": {"dipole_moment_D": 4.86, "mean_polarisability_Å³": 17.2}, "atoms_in_ωB97X-D3(BJ)_Å": "Ge 0.000 0.000 0.000; F 1.644 0.474 0.596; O 0.433 -0.420 -1.714; C 1.156 0.520 -2.493; C 2.638 0.129 -2.521; C 0.590 0.492 -3.918; C 1.018 1.934 -1.846; N -0.100 1.981 -0.879; C -1.411 2.099 -1.536; C 0.088 3.049 0.114; H 3.027 0.076 -1.494; H 3.232 0.860 -3.096; H 2.751 -0.859 -2.992; H -0.467 0.796 -3.944; H 1.159 1.161 -4.583; H 0.656 -0.533 -4.314; H 0.883 2.717 -2.612; H 1.927 2.161 -1.276; H -2.199 2.112 -0.769; H -1.470 3.026 -2.132; H -1.573 1.232 -2.187; H -0.738 3.017 0.839; H 1.032 2.878 0.646; H 0.102 4.042 -0.369", "run_times": ["ωB97X-D3(BJ) relaxations of a neutral species, with its vibrations, and its single points in four functionals and with spin–orbit coupling, and its ions at that structure, its Hartree–Fock orbitals and its dipole in small fields, in PySCF (24 atoms): 890 s on 16 vCPUs (Intel Xeon).", "ωB97X-D3(BJ) single points of a neutral and its cation, with the neutral's Hartree–Fock orbitals and G0W0 levels, in PySCF (24 atoms): 288 s on 16 vCPUs (AMD EPYC)."]}